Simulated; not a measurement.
{"formula": "MnF4", "space_group": "Cmce", "property": "one free layer's structure and bands, and the energy to peel it off the crystal", "method": {"name": "r²SCAN+U+rVV10 (U = 1.7 eV on Mn), with HSE06 for the gap that is marked so", "program": "dft", "known_error": "Layers with moments or a Hubbard U are all but untested against measurement, and in our tests of r²SCAN+rVV10 on others its exfoliation energies lay within the wide scatter of measurements for three crystals and 35% under the one measurement for a fourth, the gaps of 11 monolayers were on average a fifth narrower than tunnelling spectra give on a substrate (which itself narrows them), and the ionisation energies of three dichalcogenides were within 0.15 eV of the usual values on a substrate, so that with the narrow gaps their affinities came out 0.4 to 0.6 eV too large, while wide-gap BN's ionisation energy was 1.5 eV too small. Those tests were all without HSE06."}, "notes": ["X lies along the layer's a, and Y along its b.", "The layer's gap and levels depend on the Hubbard U, and on the program: in our tests on three such layers, two programs' gaps differed by 0.03 to 0.5 eV.", "The layer's values leave out spin–orbit coupling.", "The free layer keeps the order of spins that it has within the crystal, and no other was tried.", "The shortest contact between the crystal's layers is F–F.", "The layer was relaxed with about 14 Å of vacuum between its images, keeping its symmetry, and wasn't tested for distortions or unstable vibrations. Its cell is converged to about 0.3% by its stress, with any steps made between relaxations in fixed cells.", "The space group and the ground state are the bulk crystal's, as are the sizes of the errors in the later notes, though their warnings about the method hold for the layer too.", "The remaining notes are on the crystal's structure and ground state.", "In our tests on five chlorides and bromides, the gap in r²SCAN with a U was up to 1.5 eV too narrow. We have tested no fluoride, whose gap may be several eV too narrow.", "r²SCAN+U+rVV10 can choose the wrong magnetic order, or give one to a crystal that really has none."], "caution": "Some of these results are doubtful; see the notes after them.", "structure": {"free_layer": {"layer_group_in_its_standard_setting": "pman", "cell": {"a": 4.472, "b": 5.272, "gamma": 90.0}, "columns": ["element", "x", "y", "height_Å", "moment_within_its_sphere_μB"], "atoms": [["Mn", 0.0, 0.0, 0.0, 2.34], ["Mn", 0.5, 0.5, 0.0, -2.34], ["F", 0.2016, 0.0, -1.477, 0.11], ["F", 0.2984, 0.5, -1.477, -0.11], ["F", 0.75, 0.25, -0.714, 0.0], ["F", 0.75, 0.75, -0.714, 0.0], ["F", 0.25, 0.25, 0.714, 0.0], ["F", 0.25, 0.75, 0.714, 0.0], ["F", 0.7016, 0.5, 1.477, -0.11], ["F", 0.7984, 0.0, 1.477, 0.11]], "relaxed_in": "r²SCAN+U+rVV10 (U = 1.7 eV on Mn)"}, "bulk_crystal": {"cell": {"a": 5.269, "b": 9.44, "c": 4.481}, "sites": [["Mn", "4a", 0, 0, 0], ["F", "8e", 0.25, 0.0749, 0.25], ["F", "8f", 0, 0.1564, 0.7977]], "relaxed_in": "r²SCAN+U+rVV10 (U = 1.7 eV on Mn)", "starting_structure": "a calculated one from the Materials Project"}}, "values": {"exfoliation_energy_meV_per_Å2": 17.5, "exfoliation_energy_meV_per_atom": 41, "layer_band_gap_eV": 1.47, "layer_gap_is_direct": false, "layer_least_direct_gap_eV": 1.65, "layer_valence_top_at": "X", "layer_conduction_bottom_at": "Γ", "layer_band_gap_hse06_eV": 2.95, "layer_ionisation_energy_eV": 10.18, "layer_electron_affinity_eV": 8.71, "layer_magnetic_order": "antiferromagnetic", "layer_thickness_between_outermost_nuclei_Å": 2.95, "layer_strain_when_freed_percent": {"least": -0.2, "greatest": 0.1}, "layer_spacing_in_the_crystal_Å": 4.72, "shortest_contact_between_layers_Å": 2.85}, "ground_state": {"method": "r²SCAN+U+rVV10", "program": "dft", "energy_above_hull_meV_per_atom": 55, "magnetic_order": "antiferromagnetic"}, "notes_on_the_results": {"notes": ["Where the edges lie is less sure than the gap, since other valleys may come close.", "In HSE06, by the DFT code, at the same positions and without spin–orbit coupling, the layer's gap is 2.95 eV. The crystal's gap in HSE06 is 2.96 eV.", "The remaining notes are on the crystal's structure and ground state.", "The crystal's relaxation began in space group P2_1/c with 10 atoms in the primitive cell, and ended within 0.03 Å of the higher symmetry of space group Cmce.", "The crystal lies 55 meV per atom above another structure of this formula, one from the Materials Project in space group I4_1/a."]}, "run_times": {"this_property": ["r²SCAN+U+rVV10 single point, 7 runs (10 atoms, spin-polarised): from 8 s to 18 s (both of those: 150 k-points) on 16 vCPUs (Intel Xeon), summing to 81 s.", "r²SCAN+U+rVV10 single point (10 atoms, 25 k-points, spin-polarised, cell with vacuum): 48 s on 4 vCPUs (Intel Xeon).", "r²SCAN+U+rVV10 relaxation in a fixed cell, 4 runs (10 atoms, 25 k-points, spin-polarised, cell with vacuum): from 11 s (5 steps) to 19 s (3 steps) on 16 vCPUs (Intel Xeon), summing to 57 s.", "r²SCAN+U+rVV10 single point with band energies, 2 runs (10 atoms, 25 k-points, spin-polarised, cell with vacuum): 14 s (bands at 21 k-points) and 35 s (bands at 70 k-points) on 16 vCPUs (Intel Xeon).", "HSE06 single point with band energies, 2 runs (10 atoms, spin-polarised): 51 s (64 k-points, bands at 2 k-points) and 52 s (18 k-points, bands at 3 k-points) on 16 vCPUs (Intel Xeon).", "Together these used 81 vCPU-minutes."]}}